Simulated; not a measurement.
{"material": "amorphous Ti₀.₇Sn₀.₃O₂ on 4H-SiC", "family": "amorphous insulators on GaN and silicon carbide", "design": {"channel": "4H-SiC", "host": "Ti", "guest": "Sn", "share": 0.3, "nitrogen": 0}, "what": "one periodic stack of amorphous Ti₀.₇Sn₀.₃O₂ and 4H-SiC(0001), with two interfaces", "formula": "Sn10Ti23C120H24O78Si120", "method": "Quenched from the melt with the learned potential PET-MAD, and partly relaxed in r²SCAN with the channel's inner planes held. The barriers use this stack's line-up, HSE06 edges for the channel, and dielectric-dependent PBE0 edges for the vibrating glass. The channel is two mirrored halves, whose backs are capped with hydrogen and face each other across a gap.", "check_against_measurements": {"summary": "Barriers for holes were compared with 18 photoemission values from three groups, mostly of simple oxides on GaN. A change of insulator within one group's values was 0.63 eV off, against 1.03 eV for predicting no change, but among the metal oxides alone it was hardly better than predicting no change. Barriers for electrons failed the same check (1.6 eV off, no better than no change), and oxynitrides, the interface's own dipole and the other properties are unchecked.", "properties": {"barrier for holes": {"bar": "missed, with an error in a change of 0.63 eV, where 0.5 was allowed and predicting no change gives 1.03", "least_change_taken_as_resolved": "0.65 eV"}}, "failed": {"barrier for electrons": "an error in a change of 1.63 eV, against a bar of 0.50 and 1.60 for predicting no change"}}, "known_limit": "Against 12 measured cases on GaN and SiC, ten of this method's conduction edges were within about 0.8 eV, as often high as low. MgO's was about 3 eV too low, and that of an oxide of Al and Ti 1.5 eV too high. So a change in the barrier for electrons between insulators was no better than predicting none.", "caveats": ["By our own rule, a cell is partly crystallised if its cations' strongest Bragg peak is over half a perfect crystal's. Glassy ones have 0.15 to 0.4 of it, and some lie between.", "The hybrid's gaps of these glasses can miss those of real films by about 2 eV either way. Silica's is 9.9 eV against a measured 8.9 (Afanas'ev and Stesmans, 2000), and MgO's barriers on GaN are 2.3 eV for holes and 0.1 for electrons, against a measured 1.2 and 2.8 (Supardan and colleagues, 2019)."], "quench_ps": 14.4, "partly_crystallised": false, "strongest_bragg_peak_of_the_cations": 0.395, "barriers_ev": {"electrons": -0.271, "holes": 1.91}, "r2scan_gap_at_one_k_point_ev": 1.286, "largest_force_left_ev_angstrom": 1.242, "structure_from_learned_potential": {"lattice_angstrom": [[9.228, 5.328, 0.0], [-9.228, 5.328, 0.0], [0.0, 0.0, 45.094]], "sites_fractional": [["Si", 0.0018, 0.5064, 0.6092], ["Si", 0.1702, 0.8349, 0.6086], ["Si", 0.0006, 0.0029, 0.6081], ["Si", 0.1668, 0.3335, 0.608], ["Si", 0.335, 0.6694, 0.6082], ["Si", 0.3343, 0.1692, 0.6076], ["Si", 0.4995, 0.5011, 0.6083], ["Si", 0.6678, 0.8337, 0.6079], ["Si", 0.5012, 0.0035, 0.6082], ["Si", 0.6647, 0.333, 0.6084], ["Si", 0.836, 0.6698, 0.6084], ["Si", 0.8374, 0.1709, 0.6086], ["C", 0.1692, 0.6691, 0.5936], ["C", 0.3344, 0.0024, 0.5937], ["C", 0.1668, 0.1674, 0.5934], ["C", 0.3335, 0.5015, 0.594], ["C", 0.502, 0.8362, 0.594], ["C", 0.4999, 0.3359, 0.5934], ["C", 0.6674, 0.6666, 0.5939], ["C", 0.8335, 0.0016, 0.5938], ["C", 0.669, 0.1681, 0.5941], ["C", 0.8328, 0.5014, 0.5944], ["C", 0.0029, 0.8363, 0.5941], ["C", 0.0022, 0.3383, 0.5943], ["Si", 0.167, 0.6669, 0.5522], ["Si", 0.3332, 0.0002, 0.5522], ["Si", 0.1665, 0.1665, 0.552], ["Si", 0.3331, 0.5002, 0.5523], ["Si", 0.5004, 0.834, 0.5523], ["Si", 0.5, 0.334, 0.5521], ["Si", 0.6667, 0.6662, 0.5522], ["Si", 0.8331, 0.0002, 0.5522], ["Si", 0.6671, 0.1667, 0.5524], ["Si", 0.8331, 0.5002, 0.5526], ["Si", 0.0007, 0.8339, 0.5524], ["Si", 0.0004, 0.3346, 0.5525], ["C", 0.1667, 0.5, 0.538], ["C", 0.3333, 0.8333, 0.538], ["C", 0.1667, 1.0, 0.538], ["C", 0.3333, 0.3333, 0.538], ["C", 0.5, 0.6667, 0.538], ["C", 0.5, 0.1667, 0.538], ["C", 0.6667, 0.5, 0.538], ["C", 0.8333, 0.8333, 0.538], ["C", 0.6667, 1.0, 0.538], ["C", 0.8333, 0.3333, 0.538], ["C", 0.0, 0.6667, 0.538], ["C", 0.0, 0.1667, 0.538], ["Si", 0.1667, 0.5, 0.496], ["Si", 0.3333, 0.8333, 0.496], ["Si", 0.1667, 1.0, 0.496], ["Si", 0.3333, 0.3333, 0.496], ["Si", 0.5, 0.6667, 0.496], ["Si", 0.5, 0.1667, 0.496], ["Si", 0.6667, 0.5, 0.496], ["Si", 0.8333, 0.8333, 0.496], ["Si", 0.6667, 1.0, 0.496], ["Si", 0.8333, 0.3333, 0.496], ["Si", 0.0, 0.6667, 0.496], ["Si", 0.0, 0.1667, 0.496], ["C", 0.1667, 0.6667, 0.4821], ["C", 0.3333, 0.0, 0.4821], ["C", 0.1667, 0.1667, 0.4821], ["C", 0.3333, 0.5, 0.4821], ["C", 0.5, 0.8333, 0.4821], ["C", 0.5, 0.3333, 0.4821], ["C", 0.6667, 0.6667, 0.4821], ["C", 0.8333, 0.0, 0.4821], ["C", 0.6667, 0.1667, 0.4821], ["C", 0.8333, 0.5, 0.4821], ["C", 0.0, 0.8333, 0.4821], ["C", 0.0, 0.3333, 0.4821], ["Si", 0.1667, 0.6667, 0.4402], ["Si", 0.3333, 0.0, 0.4402], ["Si", 0.1667, 0.1667, 0.4402], ["Si", 0.3333, 0.5, 0.4402], ["Si", 0.5, 0.8333, 0.4402], ["Si", 0.5, 0.3333, 0.4402], ["Si", 0.6667, 0.6667, 0.4402], ["Si", 0.8333, 0.0, 0.4402], ["Si", 0.6667, 0.1667, 0.4402], ["Si", 0.8333, 0.5, 0.4402], ["Si", 0.0, 0.8333, 0.4402], ["Si", 0.0, 0.3333, 0.4402], ["C", 1.0, 0.5, 0.4264], ["C", 0.1667, 0.8333, 0.4264], ["C", 0.0, 0.0, 0.4264], ["C", 0.1667, 0.3333, 0.4264], ["C", 0.3333, 0.6667, 0.4264], ["C", 0.3333, 0.1667, 0.4264], ["C", 0.5, 0.5, 0.4264], ["C", 0.6667, 0.8333, 0.4264], ["C", 0.5, 1.0, 0.4264], ["C", 0.6667, 0.3333, 0.4264], ["C", 0.8333, 0.6667, 0.4264], ["C", 0.8333, 0.1667, 0.4264], ["Si", 1.0, 0.5, 0.3844], ["Si", 0.1667, 0.8333, 0.3844], ["Si", 0.0, 0.0, 0.3844], ["Si", 0.1667, 0.3333, 0.3844], ["Si", 0.3333, 0.6667, 0.3844], ["Si", 0.3333, 0.1667, 0.3844], ["Si", 0.5, 0.5, 0.3844], ["Si", 0.6667, 0.8333, 0.3844], ["Si", 0.5, 1.0, 0.3844], ["Si", 0.6667, 0.3333, 0.3844], ["Si", 0.8333, 0.6667, 0.3844], ["Si", 0.8333, 0.1667, 0.3844], ["C", 0.1667, 0.6667, 0.3704], ["C", 0.3333, 0.0, 0.3704], ["C", 0.1667, 0.1667, 0.3704], ["C", 0.3333, 0.5, 0.3704], ["C", 0.5, 0.8333, 0.3704], ["C", 0.5, 0.3333, 0.3704], ["C", 0.6667, 0.6667, 0.3704], ["C", 0.8333, 0.0, 0.3704], ["C", 0.6667, 0.1667, 0.3704], ["C", 0.8333, 0.5, 0.3704], ["C", 0.0, 0.8333, 0.3704], ["C", 0.0, 0.3333, 0.3704], ["H", 0.1667, 0.6667, 0.3467], ["H", 0.3333, 0.0, 0.3467], ["H", 0.1667, 0.1667, 0.3467], ["H", 0.3333, 0.5, 0.3467], ["H", 0.5, 0.8333, 0.3467], ["H", 0.5, 0.3333, 0.3467], ["H", 0.6667, 0.6667, 0.3467], ["H", 0.8333, 0.0, 0.3467], ["H", 0.6667, 0.1667, 0.3467], ["H", 0.8333, 0.5, 0.3467], ["H", 0.0, 0.8333, 0.3467], ["H", 0.0, 0.3333, 0.3467], ["Si", 0.0004, 0.5018, 0.0001], ["Si", 0.1706, 0.8383, 0.9981], ["Si", 0.0002, 0.0008, 0.9997], ["Si", 0.1661, 0.3346, 0.0003], ["Si", 0.3302, 0.6634, 0.9992], ["Si", 0.3362, 0.1728, 0.0013], ["Si", 0.5006, 0.5045, 0.0003], ["Si", 0.665, 0.8341, 0.9998], ["Si", 0.5028, 0.0057, 0.0008], ["Si", 0.6653, 0.3338, 0.9997], ["Si", 0.8342, 0.6737, 0.9998], ["Si", 0.8323, 0.1699, 0.9999], ["C", 0.1668, 0.6692, 0.0131], ["C", 0.335, 0.0042, 0.0139], ["C", 0.1661, 0.168, 0.0138], ["C", 0.3318, 0.4999, 0.0145], ["C", 0.4975, 0.8337, 0.0131], ["C", 0.5026, 0.3379, 0.0143], ["C", 0.6671, 0.6702, 0.0146], ["C", 0.8332, 0.0018, 0.0132], ["C", 0.6679, 0.1704, 0.015], ["C", 0.8328, 0.5027, 0.0127], ["C", 0.0035, 0.8369, 0.0137], ["C", 0.0002, 0.335, 0.0142], ["Si", 0.1668, 0.6672, 0.0553], ["Si", 0.3334, 0.0004, 0.0557], ["Si", 0.1663, 0.1667, 0.0558], ["Si", 0.3329, 0.5001, 0.0559], ["Si", 0.4994, 0.833, 0.0554], ["Si", 0.5008, 0.3342, 0.0559], ["Si", 0.6668, 0.6674, 0.0559], ["Si", 0.8332, 0.0001, 0.0554], ["Si", 0.667, 0.1675, 0.0561], ["Si", 0.8331, 0.5004, 0.0553], ["Si", 0.0009, 0.834, 0.0555], ["Si", 0.0, 0.3336, 0.0558], ["C", 0.1667, 0.5, 0.0697], ["C", 0.3333, 0.8333, 0.0697], ["C", 0.1667, 1.0, 0.0697], ["C", 0.3333, 0.3333, 0.0697], ["C", 0.5, 0.6667, 0.0697], ["C", 0.5, 0.1667, 0.0697], ["C", 0.6667, 0.5, 0.0697], ["C", 0.8333, 0.8333, 0.0697], ["C", 0.6667, 1.0, 0.0697], ["C", 0.8333, 0.3333, 0.0697], ["C", 0.0, 0.6667, 0.0697], ["C", 0.0, 0.1667, 0.0697], ["Si", 0.1667, 0.5, 0.1117], ["Si", 0.3333, 0.8333, 0.1117], ["Si", 0.1667, 1.0, 0.1117], ["Si", 0.3333, 0.3333, 0.1117], ["Si", 0.5, 0.6667, 0.1117], ["Si", 0.5, 0.1667, 0.1117], ["Si", 0.6667, 0.5, 0.1117], ["Si", 0.8333, 0.8333, 0.1117], ["Si", 0.6667, 1.0, 0.1117], ["Si", 0.8333, 0.3333, 0.1117], ["Si", 0.0, 0.6667, 0.1117], ["Si", 0.0, 0.1667, 0.1117], ["C", 0.1667, 0.6667, 0.1257], ["C", 0.3333, 0.0, 0.1257], ["C", 0.1667, 0.1667, 0.1257], ["C", 0.3333, 0.5, 0.1257], ["C", 0.5, 0.8333, 0.1257], ["C", 0.5, 0.3333, 0.1257], ["C", 0.6667, 0.6667, 0.1257], ["C", 0.8333, 0.0, 0.1257], ["C", 0.6667, 0.1667, 0.1257], ["C", 0.8333, 0.5, 0.1257], ["C", 0.0, 0.8333, 0.1257], ["C", 0.0, 0.3333, 0.1257], ["Si", 0.1667, 0.6667, 0.1675], ["Si", 0.3333, 0.0, 0.1675], ["Si", 0.1667, 0.1667, 0.1675], ["Si", 0.3333, 0.5, 0.1675], ["Si", 0.5, 0.8333, 0.1675], ["Si", 0.5, 0.3333, 0.1675], ["Si", 0.6667, 0.6667, 0.1675], ["Si", 0.8333, 0.0, 0.1675], ["Si", 0.6667, 0.1667, 0.1675], ["Si", 0.8333, 0.5, 0.1675], ["Si", 0.0, 0.8333, 0.1675], ["Si", 0.0, 0.3333, 0.1675], ["C", 1.0, 0.5, 0.1813], ["C", 0.1667, 0.8333, 0.1813], ["C", 0.0, 0.0, 0.1813], ["C", 0.1667, 0.3333, 0.1813], ["C", 0.3333, 0.6667, 0.1813], ["C", 0.3333, 0.1667, 0.1813], ["C", 0.5, 0.5, 0.1813], ["C", 0.6667, 0.8333, 0.1813], ["C", 0.5, 1.0, 0.1813], ["C", 0.6667, 0.3333, 0.1813], ["C", 0.8333, 0.6667, 0.1813], ["C", 0.8333, 0.1667, 0.1813], ["Si", 1.0, 0.5, 0.2233], ["Si", 0.1667, 0.8333, 0.2233], ["Si", 0.0, 0.0, 0.2233], ["Si", 0.1667, 0.3333, 0.2233], ["Si", 0.3333, 0.6667, 0.2233], ["Si", 0.3333, 0.1667, 0.2233], ["Si", 0.5, 0.5, 0.2233], ["Si", 0.6667, 0.8333, 0.2233], ["Si", 0.5, 1.0, 0.2233], ["Si", 0.6667, 0.3333, 0.2233], ["Si", 0.8333, 0.6667, 0.2233], ["Si", 0.8333, 0.1667, 0.2233], ["C", 0.1667, 0.6667, 0.2373], ["C", 0.3333, 0.0, 0.2373], ["C", 0.1667, 0.1667, 0.2373], ["C", 0.3333, 0.5, 0.2373], ["C", 0.5, 0.8333, 0.2373], ["C", 0.5, 0.3333, 0.2373], ["C", 0.6667, 0.6667, 0.2373], ["C", 0.8333, 0.0, 0.2373], ["C", 0.6667, 0.1667, 0.2373], ["C", 0.8333, 0.5, 0.2373], ["C", 0.0, 0.8333, 0.2373], ["C", 0.0, 0.3333, 0.2373], ["H", 0.1667, 0.6667, 0.2611], ["H", 0.3333, 0.0, 0.2611], ["H", 0.1667, 0.1667, 0.2611], ["H", 0.3333, 0.5, 0.2611], ["H", 0.5, 0.8333, 0.2611], ["H", 0.5, 0.3333, 0.2611], ["H", 0.6667, 0.6667, 0.2611], ["H", 0.8333, 0.0, 0.2611], ["H", 0.6667, 0.1667, 0.2611], ["H", 0.8333, 0.5, 0.2611], ["H", 0.0, 0.8333, 0.2611], ["H", 0.0, 0.3333, 0.2611], ["O", 0.6453, 0.3155, 0.6435], ["O", 0.8224, 0.1747, 0.964], ["Sn", 0.5017, 0.6679, 0.6727], ["O", 0.3536, 0.4826, 0.6941], ["Ti", 0.092, 0.077, 0.7574], ["O", 0.9915, 0.8233, 0.9143], ["Ti", 0.9072, 0.2849, 0.775], ["O", 0.0033, 0.0037, 0.9627], ["O", 0.4908, 0.7831, 0.9168], ["Sn", 0.2094, 0.8689, 0.9182], ["Sn", 0.5071, 0.3538, 0.7523], ["Ti", 0.9905, 0.1744, 0.6718], ["O", 0.0223, 0.5595, 0.8481], ["O", 0.2752, 0.2632, 0.7468], ["O", 0.6596, 0.8337, 0.9634], ["O", 0.173, 0.9705, 0.7437], ["O", 0.2909, 0.2977, 0.8431], ["Sn", 0.1973, 0.3814, 0.7271], ["O", 0.9808, 0.8168, 0.6908], ["O", 0.6688, 0.6621, 0.9181], ["O", 0.4321, 0.9969, 0.9144], ["O", 0.0006, 0.4416, 0.7969], ["O", 0.1626, 0.2067, 0.6933], ["O", 0.8374, 0.4925, 0.9062], ["Ti", 0.4615, 0.1644, 0.9327], ["O", 0.3489, 0.682, 0.6441], ["O", 0.8672, 0.0115, 0.6922], ["O", 0.3807, 0.0105, 0.6939], ["O", 0.9898, 0.0074, 0.6441], ["O", 0.678, 0.2154, 0.6948], ["O", 0.589, 0.7511, 0.7534], ["O", 0.1771, 0.8265, 0.6444], ["O", 0.2546, 0.5573, 0.7502], ["O", 0.6953, 0.0371, 0.7383], ["Sn", 0.8283, 0.3476, 0.9369], ["O", 0.3839, 0.8659, 0.7528], ["O", 0.5171, 0.1657, 0.7609], ["Sn", 0.6919, 0.9921, 0.8294], ["O", 0.9652, 0.7304, 0.8101], ["O", 0.86, 0.1792, 0.6442], ["O", 0.3412, 0.191, 0.9651], ["O", 0.112, 0.0779, 0.7964], ["O", 0.4297, 0.3156, 0.7981], ["O", 0.2549, 0.7445, 0.8126], ["Ti", 0.4586, 0.4699, 0.8263], ["O", 0.4902, 0.007, 0.6442], ["Ti", 0.8461, 0.8201, 0.9335], ["Ti", 0.853, 0.8442, 0.6722], ["O", 0.0036, 0.5307, 0.6444], ["O", 0.3187, 0.6394, 0.963], ["Ti", 0.9008, 0.1546, 0.895], ["O", 0.4859, 0.4996, 0.6448], ["O", 0.7681, 0.8594, 0.8278], ["O", 0.1747, 0.7303, 0.6975], ["O", 0.8056, 0.972, 0.9159], ["O", 0.8391, 0.6994, 0.9645], ["O", 0.4983, 0.5165, 0.965], ["Ti", 0.3403, 0.8856, 0.8427], ["O", 0.8521, 0.6894, 0.6444], ["O", 0.6888, 0.7375, 0.697], ["Ti", 0.8511, 0.3551, 0.7072], ["O", 0.8377, 0.6549, 0.8648], ["O", 0.1852, 0.849, 0.9627], ["Ti", 0.0632, 0.6361, 0.8016], ["O", 0.8976, 0.942, 0.7499], ["Ti", 0.5224, 0.1819, 0.6733], ["Ti", 0.165, 0.5107, 0.9325], ["Ti", 0.0082, 0.6717, 0.6725], ["Sn", 0.623, 0.9749, 0.9331], ["Ti", 0.0029, 0.6383, 0.878], ["O", 0.0896, 0.6916, 0.7618], ["O", 0.3414, 0.1805, 0.6436], ["Ti", 0.8002, 0.7094, 0.8264], ["O", 0.4015, 0.5829, 0.8097], ["O", 0.5358, 0.5273, 0.8637], ["Sn", 0.4075, 0.7054, 0.776], ["O", 0.189, 0.8255, 0.8728], ["O", 0.514, 0.0249, 0.9648], ["O", 0.0002, 0.4917, 0.9637], ["O", 0.0134, 0.3317, 0.6987], ["O", 0.5192, 0.9363, 0.8555], ["O", 0.6698, 0.8182, 0.6438], ["O", 0.88, 0.5281, 0.6963], ["Ti", 0.2068, 0.8257, 0.7363], ["O", 0.2648, 0.0841, 0.917], ["O", 0.3117, 0.4925, 0.9164], ["Ti", 0.4799, 0.6287, 0.9341], ["Ti", 0.7287, 0.8849, 0.7309], ["O", 0.4719, 0.8149, 0.6932], ["Ti", 0.3492, 0.8558, 0.6737], ["Ti", 0.2815, 0.1692, 0.8181], ["O", 0.0749, 0.1699, 0.9006], ["Ti", 0.5699, 0.0376, 0.7651], ["O", 0.1399, 0.6489, 0.9137], ["O", 0.1664, 0.3161, 0.6438], ["O", 0.3451, 0.0458, 0.8313], ["O", 0.6538, 0.5578, 0.8104], ["O", 0.8486, 0.1295, 0.8577], ["O", 0.8396, 0.3548, 0.7468], ["Sn", 0.6668, 0.5106, 0.8911], ["O", 0.721, 0.1676, 0.9116], ["O", 0.001, 0.356, 0.915], ["O", 0.5296, 0.9007, 0.798], ["O", 0.1603, 0.328, 0.9635], ["Sn", 0.1634, 0.1711, 0.9383], ["O", 0.6575, 0.3238, 0.9628], ["O", 0.7496, 0.1429, 0.7961], ["Ti", 0.328, 0.3139, 0.6717], ["O", 0.03, 0.2378, 0.7554], ["O", 0.4647, 0.2973, 0.6925], ["O", 0.5365, 0.3136, 0.909]]}, "structure_after_r2scan": {"lattice_angstrom": [[9.228, 5.328, 0.0], [-9.228, 5.328, 0.0], [0.0, 0.0, 45.094]], "sites_fractional": [["Si", 0.0015, 0.5051, 0.6087], ["Si", 0.1697, 0.8333, 0.6083], ["Si", 0.9998, 0.001, 0.6073], ["Si", 0.1679, 0.333, 0.6076], ["Si", 0.3342, 0.6687, 0.6077], ["Si", 0.3355, 0.1691, 0.6078], ["Si", 0.4991, 0.4999, 0.6079], ["Si", 0.6672, 0.8324, 0.6076], ["Si", 0.5013, 0.0027, 0.608], ["Si", 0.6648, 0.3325, 0.6082], ["Si", 0.8357, 0.6684, 0.6078], ["Si", 0.8369, 0.1693, 0.6081], ["C", 0.1684, 0.6679, 0.5936], ["C", 0.3343, 0.0018, 0.5943], ["C", 0.1675, 0.1663, 0.5938], ["C", 0.3337, 0.5011, 0.5941], ["C", 0.5017, 0.8356, 0.5942], ["C", 0.5001, 0.335, 0.5937], ["C", 0.6672, 0.6656, 0.5941], ["C", 0.8331, 0.0004, 0.5939], ["C", 0.669, 0.1676, 0.5944], ["C", 0.8325, 0.5001, 0.5946], ["C", 0.0027, 0.8351, 0.5943], ["C", 0.0025, 0.3372, 0.5946], ["Si", 0.1669, 0.6667, 0.552], ["Si", 0.3331, 0.0002, 0.5522], ["Si", 0.1668, 0.1663, 0.552], ["Si", 0.333, 0.5, 0.5521], ["Si", 0.5004, 0.834, 0.5521], ["Si", 0.5, 0.3339, 0.552], ["Si", 0.6666, 0.6659, 0.5521], ["Si", 0.8329, 1.0, 0.552], ["Si", 0.6672, 0.1666, 0.5522], ["Si", 0.8329, 0.4998, 0.5523], ["Si", 0.0008, 0.8338, 0.5522], ["Si", 0.0006, 0.3345, 0.5523], ["C", 0.1667, 0.5, 0.538], ["C", 0.3333, 0.8333, 0.538], ["C", 0.1667, 1.0, 0.538], ["C", 0.3333, 0.3333, 0.538], ["C", 0.5, 0.6667, 0.538], ["C", 0.5, 0.1667, 0.538], ["C", 0.6667, 0.5, 0.538], ["C", 0.8333, 0.8333, 0.538], ["C", 0.6667, 1.0, 0.538], ["C", 0.8333, 0.3333, 0.538], ["C", 0.0, 0.6667, 0.538], ["C", 0.0, 0.1667, 0.538], ["Si", 0.1667, 0.5, 0.496], ["Si", 0.3333, 0.8333, 0.496], ["Si", 0.1667, 1.0, 0.496], ["Si", 0.3333, 0.3333, 0.496], ["Si", 0.5, 0.6667, 0.496], ["Si", 0.5, 0.1667, 0.496], ["Si", 0.6667, 0.5, 0.496], ["Si", 0.8333, 0.8333, 0.496], ["Si", 0.6667, 1.0, 0.496], ["Si", 0.8333, 0.3333, 0.496], ["Si", 0.0, 0.6667, 0.496], ["Si", 0.0, 0.1667, 0.496], ["C", 0.1667, 0.6667, 0.4821], ["C", 0.3333, 0.0, 0.4821], ["C", 0.1667, 0.1667, 0.4821], ["C", 0.3333, 0.5, 0.4821], ["C", 0.5, 0.8333, 0.4821], ["C", 0.5, 0.3333, 0.4821], ["C", 0.6667, 0.6667, 0.4821], ["C", 0.8333, 0.0, 0.4821], ["C", 0.6667, 0.1667, 0.4821], ["C", 0.8333, 0.5, 0.4821], ["C", 0.0, 0.8333, 0.4821], ["C", 0.0, 0.3333, 0.4821], ["Si", 0.1667, 0.6667, 0.4402], ["Si", 0.3333, 0.0, 0.4402], ["Si", 0.1667, 0.1667, 0.4402], ["Si", 0.3333, 0.5, 0.4402], ["Si", 0.5, 0.8333, 0.4402], ["Si", 0.5, 0.3333, 0.4402], ["Si", 0.6667, 0.6667, 0.4402], ["Si", 0.8333, 0.0, 0.4402], ["Si", 0.6667, 0.1667, 0.4402], ["Si", 0.8333, 0.5, 0.4402], ["Si", 0.0, 0.8333, 0.4402], ["Si", 0.0, 0.3333, 0.4402], ["C", 1.0, 0.5, 0.4264], ["C", 0.1667, 0.8333, 0.4264], ["C", 0.0, 0.0, 0.4264], ["C", 0.1667, 0.3333, 0.4264], ["C", 0.3333, 0.6667, 0.4264], ["C", 0.3333, 0.1667, 0.4264], ["C", 0.5, 0.5, 0.4264], ["C", 0.6667, 0.8333, 0.4264], ["C", 0.5, 1.0, 0.4264], ["C", 0.6667, 0.3333, 0.4264], ["C", 0.8333, 0.6667, 0.4264], ["C", 0.8333, 0.1667, 0.4264], ["Si", 1.0, 0.5, 0.3844], ["Si", 0.1667, 0.8333, 0.3844], ["Si", 0.0, 0.0, 0.3844], ["Si", 0.1667, 0.3333, 0.3844], ["Si", 0.3333, 0.6667, 0.3844], ["Si", 0.3333, 0.1667, 0.3844], ["Si", 0.5, 0.5, 0.3844], ["Si", 0.6667, 0.8333, 0.3844], ["Si", 0.5, 1.0, 0.3844], ["Si", 0.6667, 0.3333, 0.3844], ["Si", 0.8333, 0.6667, 0.3844], ["Si", 0.8333, 0.1667, 0.3844], ["C", 0.1667, 0.6667, 0.3704], ["C", 0.3333, 0.0, 0.3704], ["C", 0.1667, 0.1667, 0.3704], ["C", 0.3333, 0.5, 0.3704], ["C", 0.5, 0.8333, 0.3704], ["C", 0.5, 0.3333, 0.3704], ["C", 0.6667, 0.6667, 0.3704], ["C", 0.8333, 0.0, 0.3704], ["C", 0.6667, 0.1667, 0.3704], ["C", 0.8333, 0.5, 0.3704], ["C", 0.0, 0.8333, 0.3704], ["C", 0.0, 0.3333, 0.3704], ["H", 0.1667, 0.6667, 0.3467], ["H", 0.3333, 0.0, 0.3467], ["H", 0.1667, 0.1667, 0.3467], ["H", 0.3333, 0.5, 0.3467], ["H", 0.5, 0.8333, 0.3467], ["H", 0.5, 0.3333, 0.3467], ["H", 0.6667, 0.6667, 0.3467], ["H", 0.8333, 0.0, 0.3467], ["H", 0.6667, 0.1667, 0.3467], ["H", 0.8333, 0.5, 0.3467], ["H", 0.0, 0.8333, 0.3467], ["H", 0.0, 0.3333, 0.3467], ["Si", 0.0006, 0.5002, 0.0001], ["Si", 0.1706, 0.8366, 0.9981], ["Si", 0.9998, 0.9989, 0.9999], ["Si", 0.1662, 0.3333, 0.0001], ["Si", 0.3303, 0.6623, 0.9993], ["Si", 0.3363, 0.1712, 0.001], ["Si", 0.5009, 0.5034, 0.0001], ["Si", 0.6656, 0.8322, 0.0003], ["Si", 0.5021, 0.0038, 0.0007], ["Si", 0.6654, 0.3321, 0.9994], ["Si", 0.8341, 0.6715, 0.9999], ["Si", 0.8316, 0.1671, 0.0003], ["C", 0.1668, 0.6679, 0.013], ["C", 0.3347, 0.0028, 0.0137], ["C", 0.1662, 0.1667, 0.0135], ["C", 0.332, 0.4987, 0.0143], ["C", 0.4978, 0.8324, 0.013], ["C", 0.5025, 0.3365, 0.0138], ["C", 0.6673, 0.6682, 0.0145], ["C", 0.8334, 0.0001, 0.0134], ["C", 0.6676, 0.1687, 0.0148], ["C", 0.8329, 0.5012, 0.0125], ["C", 0.0032, 0.8352, 0.0135], ["C", 1.0, 0.3333, 0.0139], ["Si", 0.1667, 0.667, 0.0553], ["Si", 0.3334, 0.0003, 0.0556], ["Si", 0.1663, 0.1665, 0.0558], ["Si", 0.3329, 0.4997, 0.0558], ["Si", 0.4992, 0.8327, 0.0555], ["Si", 0.5009, 0.334, 0.0558], ["Si", 0.6667, 0.667, 0.0559], ["Si", 0.8333, 0.9998, 0.0556], ["Si", 0.6668, 0.1673, 0.0561], ["Si", 0.833, 0.5, 0.0553], ["Si", 0.0008, 0.8337, 0.0555], ["Si", 0.0, 0.3333, 0.0558], ["C", 0.1667, 0.5, 0.0697], ["C", 0.3333, 0.8333, 0.0697], ["C", 0.1667, 1.0, 0.0697], ["C", 0.3333, 0.3333, 0.0697], ["C", 0.5, 0.6667, 0.0697], ["C", 0.5, 0.1667, 0.0697], ["C", 0.6667, 0.5, 0.0697], ["C", 0.8333, 0.8333, 0.0697], ["C", 0.6667, 1.0, 0.0697], ["C", 0.8333, 0.3333, 0.0697], ["C", 0.0, 0.6667, 0.0697], ["C", 0.0, 0.1667, 0.0697], ["Si", 0.1667, 0.5, 0.1117], ["Si", 0.3333, 0.8333, 0.1117], ["Si", 0.1667, 1.0, 0.1117], ["Si", 0.3333, 0.3333, 0.1117], ["Si", 0.5, 0.6667, 0.1117], ["Si", 0.5, 0.1667, 0.1117], ["Si", 0.6667, 0.5, 0.1117], ["Si", 0.8333, 0.8333, 0.1117], ["Si", 0.6667, 1.0, 0.1117], ["Si", 0.8333, 0.3333, 0.1117], ["Si", 0.0, 0.6667, 0.1117], ["Si", 0.0, 0.1667, 0.1117], ["C", 0.1667, 0.6667, 0.1257], ["C", 0.3333, 0.0, 0.1257], ["C", 0.1667, 0.1667, 0.1257], ["C", 0.3333, 0.5, 0.1257], ["C", 0.5, 0.8333, 0.1257], ["C", 0.5, 0.3333, 0.1257], ["C", 0.6667, 0.6667, 0.1257], ["C", 0.8333, 0.0, 0.1257], ["C", 0.6667, 0.1667, 0.1257], ["C", 0.8333, 0.5, 0.1257], ["C", 0.0, 0.8333, 0.1257], ["C", 0.0, 0.3333, 0.1257], ["Si", 0.1667, 0.6667, 0.1675], ["Si", 0.3333, 0.0, 0.1675], ["Si", 0.1667, 0.1667, 0.1675], ["Si", 0.3333, 0.5, 0.1675], ["Si", 0.5, 0.8333, 0.1675], ["Si", 0.5, 0.3333, 0.1675], ["Si", 0.6667, 0.6667, 0.1675], ["Si", 0.8333, 0.0, 0.1675], ["Si", 0.6667, 0.1667, 0.1675], ["Si", 0.8333, 0.5, 0.1675], ["Si", 0.0, 0.8333, 0.1675], ["Si", 0.0, 0.3333, 0.1675], ["C", 1.0, 0.5, 0.1813], ["C", 0.1667, 0.8333, 0.1813], ["C", 0.0, 0.0, 0.1813], ["C", 0.1667, 0.3333, 0.1813], ["C", 0.3333, 0.6667, 0.1813], ["C", 0.3333, 0.1667, 0.1813], ["C", 0.5, 0.5, 0.1813], ["C", 0.6667, 0.8333, 0.1813], ["C", 0.5, 1.0, 0.1813], ["C", 0.6667, 0.3333, 0.1813], ["C", 0.8333, 0.6667, 0.1813], ["C", 0.8333, 0.1667, 0.1813], ["Si", 1.0, 0.5, 0.2233], ["Si", 0.1667, 0.8333, 0.2233], ["Si", 0.0, 0.0, 0.2233], ["Si", 0.1667, 0.3333, 0.2233], ["Si", 0.3333, 0.6667, 0.2233], ["Si", 0.3333, 0.1667, 0.2233], ["Si", 0.5, 0.5, 0.2233], ["Si", 0.6667, 0.8333, 0.2233], ["Si", 0.5, 1.0, 0.2233], ["Si", 0.6667, 0.3333, 0.2233], ["Si", 0.8333, 0.6667, 0.2233], ["Si", 0.8333, 0.1667, 0.2233], ["C", 0.1667, 0.6667, 0.2373], ["C", 0.3333, 0.0, 0.2373], ["C", 0.1667, 0.1667, 0.2373], ["C", 0.3333, 0.5, 0.2373], ["C", 0.5, 0.8333, 0.2373], ["C", 0.5, 0.3333, 0.2373], ["C", 0.6667, 0.6667, 0.2373], ["C", 0.8333, 0.0, 0.2373], ["C", 0.6667, 0.1667, 0.2373], ["C", 0.8333, 0.5, 0.2373], ["C", 0.0, 0.8333, 0.2373], ["C", 0.0, 0.3333, 0.2373], ["H", 0.1667, 0.6667, 0.2611], ["H", 0.3333, 0.0, 0.2611], ["H", 0.1667, 0.1667, 0.2611], ["H", 0.3333, 0.5, 0.2611], ["H", 0.5, 0.8333, 0.2611], ["H", 0.5, 0.3333, 0.2611], ["H", 0.6667, 0.6667, 0.2611], ["H", 0.8333, 0.0, 0.2611], ["H", 0.6667, 0.1667, 0.2611], ["H", 0.8333, 0.5, 0.2611], ["H", 0.0, 0.8333, 0.2611], ["H", 0.0, 0.3333, 0.2611], ["O", 0.6436, 0.3141, 0.6438], ["O", 0.8197, 0.1668, 0.9639], ["Sn", 0.4976, 0.6658, 0.6714], ["O", 0.3501, 0.4807, 0.6941], ["Ti", 0.0761, 0.0623, 0.7571], ["O", 0.9944, 0.8216, 0.9144], ["Ti", 0.9003, 0.2728, 0.7743], ["O", 0.0014, 0.9999, 0.9625], ["O", 0.499, 0.7917, 0.9176], ["Sn", 0.2115, 0.8672, 0.9184], ["Sn", 0.4502, 0.2739, 0.7434], ["Ti", 0.9844, 0.1599, 0.6702], ["O", 0.0341, 0.5522, 0.8482], ["O", 0.2652, 0.2678, 0.746], ["O", 0.6625, 0.8307, 0.9636], ["O", 0.1917, 0.9871, 0.7436], ["O", 0.3392, 0.2813, 0.8388], ["Sn", 0.1838, 0.379, 0.7251], ["O", 0.977, 0.813, 0.6911], ["O", 0.6695, 0.6624, 0.9163], ["O", 0.4321, 0.0006, 0.9132], ["O", 0.9879, 0.4282, 0.7967], ["O", 0.1632, 0.2035, 0.6929], ["O", 0.8404, 0.4859, 0.9064], ["Ti", 0.4614, 0.1648, 0.9316], ["O", 0.3451, 0.6801, 0.6441], ["O", 0.8664, 0.0043, 0.6924], ["O", 0.3797, 0.0105, 0.6936], ["O", 0.9885, 0.0043, 0.6441], ["O", 0.6772, 0.2034, 0.6938], ["O", 0.5709, 0.7212, 0.7516], ["O", 0.1751, 0.8234, 0.6447], ["O", 0.2348, 0.5465, 0.75], ["O", 0.6888, 0.009, 0.7378], ["Sn", 0.8313, 0.3434, 0.9372], ["O", 0.379, 0.8555, 0.7531], ["O", 0.5361, 0.158, 0.7527], ["Sn", 0.6896, 0.9743, 0.829], ["O", 0.9607, 0.7144, 0.8125], ["O", 0.8579, 0.1738, 0.6443], ["O", 0.3404, 0.188, 0.9644], ["O", 0.1169, 0.0758, 0.7956], ["O", 0.4444, 0.2987, 0.7884], ["O", 0.2564, 0.7192, 0.8109], ["Ti", 0.4844, 0.458, 0.8187], ["O", 0.4905, 0.0078, 0.6446], ["Ti", 0.8499, 0.8173, 0.934], ["Ti", 0.851, 0.8377, 0.6712], ["O", 0.0025, 0.5282, 0.6445], ["O", 0.3197, 0.6386, 0.9629], ["Ti", 0.9018, 0.149, 0.8944], ["O", 0.4827, 0.4953, 0.6451], ["O", 0.7678, 0.8429, 0.827], ["O", 0.1716, 0.7298, 0.6981], ["O", 0.812, 0.9722, 0.9164], ["O", 0.8378, 0.6946, 0.9642], ["O", 0.5003, 0.5165, 0.9646], ["Ti", 0.3339, 0.8624, 0.8414], ["O", 0.8525, 0.6865, 0.6444], ["O", 0.6828, 0.7261, 0.6962], ["Ti", 0.8502, 0.3503, 0.7052], ["O", 0.8513, 0.6494, 0.8657], ["O", 0.1848, 0.8464, 0.9625], ["Ti", 0.0571, 0.6231, 0.8021], ["O", 0.8906, 0.916, 0.7509], ["Ti", 0.5253, 0.1761, 0.6723], ["Ti", 0.1684, 0.5074, 0.9329], ["Ti", 0.0052, 0.6673, 0.6715], ["Sn", 0.6349, 0.9791, 0.9354], ["Ti", 0.0116, 0.6303, 0.8782], ["O", 0.0855, 0.6945, 0.7625], ["O", 0.3466, 0.1847, 0.6447], ["Ti", 0.7862, 0.6848, 0.8276], ["O", 0.3981, 0.5507, 0.8057], ["O", 0.5865, 0.5385, 0.8544], ["Sn", 0.3936, 0.6862, 0.776], ["O", 0.1943, 0.823, 0.8719], ["O", 0.5117, 0.0197, 0.9645], ["O", 0.0014, 0.488, 0.9635], ["O", 0.0112, 0.3281, 0.6969], ["O", 0.5106, 0.9097, 0.8537], ["O", 0.6684, 0.8158, 0.644], ["O", 0.8754, 0.523, 0.6959], ["Ti", 0.2039, 0.8231, 0.7368], ["O", 0.2614, 0.0807, 0.9164], ["O", 0.3183, 0.4988, 0.9159], ["Ti", 0.4845, 0.6337, 0.9347], ["Ti", 0.7184, 0.8534, 0.7309], ["O", 0.4668, 0.8096, 0.6928], ["Ti", 0.3448, 0.8527, 0.6734], ["Ti", 0.2996, 0.1511, 0.812], ["O", 0.0775, 0.169, 0.9], ["Ti", 0.5719, 0.0175, 0.7642], ["O", 0.1452, 0.6486, 0.9137], ["O", 0.1704, 0.3144, 0.6439], ["O", 0.3536, 0.0184, 0.8223], ["O", 0.6665, 0.555, 0.8009], ["O", 0.841, 0.1137, 0.8568], ["O", 0.8389, 0.342, 0.745], ["Sn", 0.6753, 0.5111, 0.891], ["O", 0.7245, 0.1646, 0.9112], ["O", 0.0036, 0.3524, 0.9149], ["O", 0.5373, 0.8792, 0.796], ["O", 0.1609, 0.3269, 0.9629], ["Sn", 0.1613, 0.1666, 0.9385], ["O", 0.6595, 0.3207, 0.9622], ["O", 0.7405, 0.1271, 0.7948], ["Ti", 0.3215, 0.3138, 0.6706], ["O", 0.0201, 0.2217, 0.7538], ["O", 0.4685, 0.2971, 0.6985], ["O", 0.5338, 0.3172, 0.9075]]}, "definitions": "The barrier for holes is the channel's valence edge less the insulator's, and that for electrons is the insulator's conduction edge less the channel's. By our own rule, the glass's valence edge passes over one filled level for every 20 anions, which in oxides usually puts it 0.2 to 0.7 eV under the highest, and with nitrogen can put it further. Its conduction edge passes over up to as many empty levels that are spread over fewer than ten atoms.", "run_times": ["r²SCAN and HSE06 on the channel's crystal (8 atoms): 8 s on 16 vCPUs (Intel Xeon).", "melt, quench and vibrations of the glass with PET-MAD, 6 runs (108 atoms): 1,646 to 2,138 s each on 4 vCPUs (AMD EPYC).", "r²SCAN relaxation of the glass in the DFT code, 6 runs (108 atoms): 131 to 361 s each on 16 vCPUs (AMD EPYC).", "levels of the glass in the DFT code, once with HSE06 and twice with dielectric-dependent PBE0, 6 runs (108 atoms): 408 to 1,243 s each on 16 vCPUs (AMD EPYC, Intel Xeon).", "melt and quench of the insulator on the channel with PET-MAD, 10 runs (279 atoms): 674 to 2,128 s each on 16 vCPUs (AMD EPYC, Intel Xeon).", "r²SCAN relaxation of the stack in the DFT code, 10 runs (375 atoms): 202 to 1,259 s each on 16 vCPUs (AMD EPYC, Intel Xeon)."]}